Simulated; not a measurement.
{"material": "amorphous Nb₆₆Si₂₁Hf₁₃ oxide", "family": "optical oxide films and glasses", "design": {"base": "Nb", "second": "Hf", "second_percent": 13, "third": "Si", "third_percent": 21, "fourth": null, "fourth_percent": 0}, "nominal_atomic_percent": {"Hf": 3.9, "Nb": 19.82, "O": 69.97, "Si": 6.31}, "method": "One cell of this glass, which learned potentials quenched from the melt and DFT then relaxed. One cell's values scatter about the glass's. Springs kept the hot anions from pairing. So fast a quench leaves more disorder than a real glass has, and the composition may really crystallise or unmix. VASP then calculated the cells in r²SCAN+rVV10 at one k-point, without spin. A cell counts as relaxed if no force is over 0.15 eV/Å. A learned potential proposes how the ions follow a strain or a field, and directions in which it slides are pinned. That can leave one cell's modulus a fifth too high. The moduli are Voigt's averages, an upper bound. Neighbours are counted within 1.32 times the cation's usual distance to its three nearest anions, and their means are over the cations. The mean bond length averages each kind of bond's median. The formation energy is from the elements' crystals and molecules, whose runs had their own cutoff and k-meshes, with no correction. The electrons' responses are plain r²SCAN's. The spectrum is of independent electrons on a finer mesh, with the empty bands raised by HSE06's shift. Tauc's line is fitted where α is 30,000 to 200,000 per cm, and no gap is given where it ends well below the cells' lowest transitions. The index is at 633 nm, from ε∞ in a finite field, with that spectrum's dispersion.", "check_against_measurements": {"summary": "Against measurements on dense films and bulk glasses of oxides and oxynitrides, this method's mean error, and its root-mean-square error in a change, were: density 1% low and 5% (45 cases); Young's modulus 18% low and 21% (29 cases); index 1% high and 3% (34 cases); dielectric constant κ 3% low and 37% (76 cases); Tauc gap 13% low and 23% (31 cases, and 1 with no value). Over amorphous materials of all sorts, they were 1% high and 2% for 50 bond lengths, and 1% high and 13% for 53 coordination numbers. No formation energy or thermal conductivity was compared.", "properties": {"density": {"bar": "met", "least_change_taken_as_resolved": "12%"}, "Young's modulus": {"bar": "missed, with an error in a change of 21% (23% among films), against a bar of 11% and 64% for predicting no change", "least_change_taken_as_resolved": "26%"}, "refractive index": {"bar": "missed, with an error in a change of 4.1% among films, against a bar of 3.5% and 19% for predicting no change", "least_change_taken_as_resolved": "7%"}, "dielectric constant κ": {"bar": "missed, with an error in a change of 37% (45% among films), against a bar of 15% and 90% for predicting no change", "least_change_taken_as_resolved": "57%"}, "Tauc gap": {"bar": "missed, with an error in a change of 23%, against a bar of 9% and 39% for predicting no change", "least_change_taken_as_resolved": "26%"}, "mean bond length": {"bar": "missed, with an error in a change of 2.7% among films, against a bar of 2% and 22% for predicting no change", "least_change_taken_as_resolved": "4%"}, "mean coordination number": {"bar": "missed, with an error in a change of 13% (15% among films), against a bar of 10% and 69% for predicting no change", "least_change_taken_as_resolved": "17%"}}}, "atoms_in_the_cell": {"Hf": 4, "Nb": 20, "O": 72, "Si": 7}, "density_g_per_cm3": 4.183, "youngs_modulus_gpa": 63.214, "mean_coordination": 5.129, "mean_bond_length_angstrom": 1.9, "formation_energy_ev_per_atom": -2.943, "bulk_modulus_gpa": 48.573, "shear_modulus_gpa": 24.633, "failures": [], "structure_from_the_learned_potential": {"cubic_cell_side_angstrom": 11.58, "positions_angstrom": {"Hf": [[7.651, 9.402, 7.807], [5.878, 1.032, 3.266], [2.652, 6.945, 6.212], [1.384, 9.07, 8.308]], "Nb": [[6.892, 1.085, 9.206], [8.739, 4.106, 7.74], [10.744, 0.721, 2.885], [0.83, 4.208, 5.116], [1.515, 2.344, 10.366], [1.792, 6.204, 2.323], [2.161, 0.345, 2.498], [4.239, 1.358, 0.257], [6.04, 6.354, 7.138], [10.678, 9.159, 2.568], [10.605, 9.773, 5.927], [8.344, 1.849, 0.604], [3.769, 10.335, 4.772], [10.523, 4.503, 11.545], [0.031, 7.648, 10.949], [3.276, 0.599, 7.95], [4.646, 9.993, 9.878], [9.981, 6.117, 3.279], [11.383, 1.897, 7.923], [9.107, 1.587, 5.3]], "O": [[10.39, 6.052, 10.547], [4.17, 0.455, 2.076], [1.478, 0.828, 7.514], [3.179, 7.636, 2.238], [0.101, 1.239, 9.769], [2.93, 5.02, 1.396], [4.625, 11.025, 11.382], [10.541, 7.891, 6.343], [3.77, 10.875, 6.52], [8.796, 9.935, 6.168], [3.974, 8.304, 10.429], [7.326, 0.908, 1.846], [9.626, 10.673, 2.504], [1.226, 5.564, 6.274], [2.915, 6.26, 4.182], [0.58, 3.604, 11.518], [6.468, 8.143, 6.824], [6.685, 5.643, 5.421], [8.154, 0.803, 10.645], [1.19, 8.938, 10.378], [9.782, 5.72, 7.595], [5.021, 2.345, 4.459], [2.569, 10.218, 3.31], [1.391, 3.217, 8.82], [8.104, 5.886, 3.287], [1.045, 6.573, 0.464], [7.236, 5.205, 8.076], [9.781, 2.288, 3.719], [5.153, 0.177, 8.731], [3.077, 1.203, 9.818], [10.668, 8.612, 0.641], [5.395, 10.835, 4.12], [3.331, 5.706, 10.429], [6.338, 9.454, 9.413], [0.861, 1.599, 3.151], [8.701, 3.365, 6.068], [5.245, 6.67, 8.882], [5.576, 6.969, 3.383], [2.984, 0.777, 4.465], [7.51, 3.503, 1.174], [3.869, 1.955, 6.775], [9.261, 3.34, 11.023], [1.023, 4.723, 3.229], [3.987, 8.386, 4.849], [7.464, 2.632, 8.443], [8.973, 8.135, 8.473], [9.945, 1.073, 7.122], [5.736, 1.751, 10.771], [5.151, 2.519, 1.677], [10.239, 3.309, 8.593], [5.323, 4.831, 0.417], [11.455, 10.195, 7.522], [2.235, 1.081, 0.68], [0.496, 10.98, 2.069], [1.818, 8.705, 6.394], [7.493, 1.033, 4.717], [10.56, 5.197, 4.715], [7.705, 11.39, 8.154], [11.506, 9.462, 4.264], [2.706, 7.301, 8.358], [10.4, 0.136, 4.783], [10.172, 5.05, 1.72], [0.024, 2.878, 6.139], [2.53, 3.347, 5.015], [3.369, 3.18, 11.23], [5.965, 4.497, 3.045], [10.067, 1.496, 1.254], [2.994, 10.26, 8.804], [11.484, 7.568, 8.767], [4.325, 5.966, 6.553], [9.399, 8.037, 3.268], [0.122, 7.172, 2.814]], "Si": [[6.589, 5.757, 3.832], [10.177, 7.267, 7.811], [6.009, 3.902, 1.556], [3.814, 6.954, 9.526], [3.603, 2.155, 5.169], [3.743, 4.713, 0.042], [4.028, 7.334, 3.58]]}}, "structure_relaxed_by_dft": {"cubic_cell_side_angstrom": 11.588, "positions_angstrom": {"Hf": [[7.641, 9.406, 7.78], [5.88, 1.038, 3.278], [2.669, 6.95, 6.213], [1.385, 9.073, 8.302]], "Nb": [[6.9, 1.088, 9.22], [8.76, 4.117, 7.755], [10.749, 0.723, 2.911], [0.811, 4.225, 5.131], [1.526, 2.343, 10.379], [1.781, 6.19, 2.312], [2.158, 0.353, 2.512], [4.243, 1.356, 0.257], [6.054, 6.352, 7.147], [10.709, 9.171, 2.556], [10.602, 9.81, 5.917], [8.373, 1.852, 0.604], [3.767, 10.339, 4.787], [10.583, 4.536, 11.546], [0.017, 7.637, 10.933], [3.296, 0.599, 7.958], [4.629, 9.997, 9.901], [10.005, 6.129, 3.281], [11.394, 1.891, 7.946], [9.101, 1.609, 5.326]], "O": [[10.387, 6.057, 10.51], [4.173, 0.465, 2.092], [1.477, 0.82, 7.546], [3.169, 7.626, 2.234], [0.099, 1.242, 9.793], [2.93, 5.014, 1.388], [4.633, 11.036, 11.409], [10.531, 7.914, 6.317], [3.772, 10.886, 6.542], [8.785, 9.956, 6.169], [3.968, 8.301, 10.444], [7.349, 0.954, 1.874], [9.642, 10.684, 2.533], [1.235, 5.572, 6.29], [2.909, 6.246, 4.183], [0.625, 3.611, 11.542], [6.446, 8.148, 6.805], [6.684, 5.624, 5.433], [8.154, 0.796, 10.663], [1.226, 8.889, 10.382], [9.813, 5.717, 7.576], [5.006, 2.357, 4.449], [2.607, 10.226, 3.294], [1.4, 3.214, 8.822], [8.13, 5.91, 3.324], [0.971, 6.504, 0.46], [7.265, 5.22, 8.097], [9.782, 2.287, 3.735], [5.141, 0.191, 8.749], [3.068, 1.174, 9.861], [10.697, 8.615, 0.632], [5.387, 10.854, 4.138], [3.315, 5.7, 10.423], [6.298, 9.467, 9.372], [0.861, 1.604, 3.182], [8.692, 3.381, 6.076], [5.243, 6.671, 8.885], [5.57, 6.936, 3.388], [2.975, 0.768, 4.486], [7.519, 3.512, 1.108], [3.855, 1.968, 6.781], [9.337, 3.336, 11.067], [1.003, 4.736, 3.224], [3.988, 8.381, 4.84], [7.495, 2.638, 8.475], [8.942, 8.115, 8.443], [9.954, 1.073, 7.135], [5.738, 1.754, 10.778], [5.154, 2.526, 1.659], [10.257, 3.313, 8.624], [5.319, 4.845, 0.412], [11.459, 10.204, 7.52], [2.227, 1.098, 0.709], [0.497, 10.978, 2.096], [1.841, 8.727, 6.39], [7.488, 1.049, 4.733], [10.575, 5.206, 4.73], [7.689, 11.399, 8.16], [11.523, 9.478, 4.272], [2.706, 7.306, 8.355], [10.399, 0.141, 4.804], [10.177, 5.075, 1.71], [0.013, 2.887, 6.153], [2.51, 3.352, 5.004], [3.387, 3.177, 11.219], [6.024, 4.475, 3.032], [10.091, 1.486, 1.277], [2.997, 10.266, 8.81], [11.478, 7.597, 8.742], [4.337, 5.963, 6.557], [9.428, 8.052, 3.263], [0.132, 7.2, 2.81]], "Si": [[6.607, 5.746, 3.84], [10.176, 7.275, 7.782], [6.025, 3.905, 1.53], [3.808, 6.956, 9.53], [3.589, 2.165, 5.17], [3.742, 4.713, 0.031], [4.023, 7.321, 3.576]]}}, "run_times": ["melt and quench on the learned potential PET-MAD-S 1.6 (with VASP's single points, to correct its pressure), 6 runs (100 to 103 atoms): 6,736 to 10,762 s each on 4 vCPUs (AMD EPYC).", "r²SCAN+rVV10 relaxation in VASP, 6 runs (100 to 103 atoms): 312 to 1,017 s each on 16 vCPUs (AMD EPYC, Intel Xeon).", "r²SCAN response to a field in VASP, 4 runs (100 to 103 atoms): 2,082 to 4,072 s each on 16 vCPUs (AMD EPYC, Intel Xeon).", "r²SCAN+rVV10 force constants in VASP, 4 runs (100 to 103 atoms): 574 to 943 s each on 16 vCPUs (AMD EPYC).", "r²SCAN+rVV10 elastic constants in VASP, 6 runs (100 to 103 atoms): 950 to 1,982 s each on 16 vCPUs (AMD EPYC).", "HSE06 levels in VASP, 4 runs (100 to 103 atoms): 227 to 317 s each on 16 vCPUs (AMD EPYC, Intel Xeon).", "r²SCAN optical spectrum in VASP, 4 runs (100 to 103 atoms): 874 to 988 s each on 16 vCPUs (AMD EPYC, Intel Xeon).", "r²SCAN response to a field in VASP (again, by damped steps, as the Born charges had missed their sum rule), 3 runs (100 to 103 atoms): 3,549 to 6,747 s each on 16 vCPUs (AMD EPYC, Intel Xeon)."]}